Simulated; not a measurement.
{"conductor": "NiAl (CsCl type)", "boundary": "Σ7 (321)[-111] symmetric tilt boundary", "disorientation_deg": 38.2, "guest": "Cu in place of Ni", "series": ["The resistance that guests add to the Σ7 (321)[-111] symmetric tilt boundary of NiAl (CsCl type)", "The resistance that Cu adds to conductors' grain boundaries"], "method": "Landauer transmission at zero bias between two semi-infinite perfect crystals, from plane-wave PAW DFT in our DFT code, in r²SCAN, PBEsol and LAK (the meta-GGA of Lebeda, Aschebrock and Kümmel), all on one structure. The junction's potential comes from a slab of 132 atoms, with about 15 Å or more of each crystal, k-points that span 38 Å or more, a Gaussian smearing of 0.1 eV and no search for lower electronic states. Each crystal's potential comes from a bulk run of its own. The plane waves fade out smoothly around 480 eV in r²SCAN, 360 eV in PBEsol and 570 eV in LAK. The conductance per area, G, is averaged over the electrons' energies at 300 K, with the atoms at rest, and is summed over 567 inequivalent k-points in r²SCAN, which the program refined. With G₁ and G₂ the perfect crystals' ballistic conductances, the specific resistance is 1/G − (1/G₁ + 1/G₂)/2, a formula that takes the arriving electrons' directions to be randomised. 1 fΩ m² is 10⁻¹⁵ Ω m². Those sizes and methods are of the cell with 3.26 guests per nm². The clean boundary has the same cutoffs, in its own repeat.", "structure_found_by": "The clean boundary is flat, ordered and at 0 K. 787 trials on interatomic potentials, ranked by the learned potential PET-MAD, proposed its forms, at the crystal's own composition. r²SCAN relaxed the best in a periodic bicrystal, whose boundaries are about 13 Å apart, and this is the lowest that ended soundly, or the simplest that ties with it. It was then set between two perfect crystals at r²SCAN's lattice, which were held at the offset of that bicrystal's grains, and r²SCAN relaxed the 20 Å between them again, in a slab with about 7 Å or more of each. At 1.09 guests per nm², a learned potential proposed the guest's sites, r²SCAN relaxed 8 of them, and the lowest sound one was taken. Each denser cell starts from that site in a smaller repeat, with no new search, so it needn't be the lowest form at its coverage, and whether it would form wasn't calculated. Every cell was relaxed as a bicrystal with guests at one of its two boundaries, whose grains could part and slide, and then between perfect crystals as the clean one was. The guests are an ordered array, and not a random one. The dilute guest had no moment over 0.1 μB, so no cell has spin.", "tests": "On 15 ordered grain boundaries in 11 conductors, 25 Å of each crystal in the slab changed the resistance by at most 0.5%. Relaxing a region about 10 Å thicker around each of those boundaries changed its resistance by at most 2%. As a second code, SIESTA with TBtrans repeated 200 of our smaller ordered boundaries in PBEsol, on the same structures and by the same formula. Of those, 95 had a guest, and 183 were drawn at random. It gave no result on 2 more. Our DFT code's whole resistance differed from SIESTA's by a median 1.3%, and by at most 20%. In seven null tests, in which the guest was the host's own atom in a shaken supercell, the resistance came within 1.5% of the clean boundary's, and our margin for a real change is twice that. Without the refined run, what the guests add in the main method moved by a median 0.2% of the clean boundary's resistance, and by at most 3%, in 51 cells of 19 cases. A null test at copper's coherent twin was then 3.6% off, so without that run the margin is 7% at a boundary that reflects under a tenth.", "lab_check": "We found no usable measurement of what a known amount of an impurity adds to a boundary's resistance. On elemental metals' clean boundaries this method missed its lab check, as in earlier studies, since real polycrystals resisted up to several times as much.", "the_dilute_site": {"about": "In r²SCAN, PBEsol and RPBE, on r²SCAN's structures, scaled to each method's lattice, at a fixed length and at 0 K. A negative energy favours the boundary over the guest's lowest such site in the bulk. In 20 tests, twice the area moved such an energy by about 0.04 eV on average (3 to 6% of the mean size), and by 0.2 eV at most. The lab check above isn't of these energies.", "sort": "in place of Ni", "distance_from_the_boundary's_plane_A": 1.14, "segregation_energy_eV": {"r²SCAN": -0.29, "PBEsol": -0.29, "RPBE": -0.28}}, "by_coverage": [{"guests_per_nm2": 1.09, "guests'_spacing_along_their_rows_and_between_those_A": [9.1, 10.1], "doubts": ["Some of these results are doubtful; see the notes after them."], "results": {"r²SCAN": {"specific_resistance_fOhm_m2": 0.756, "conductance_per_fOhm_m2": 0.5833, "perfect_crystal's_ballistic_conductance_per_fOhm_m2": 1.04, "percent_of_channels_reflected": 44.1, "program's_estimate_of_the_k_sum's_error_in_the_conductance_percent": 0.6}, "PBEsol": {"specific_resistance_fOhm_m2": 0.725, "conductance_per_fOhm_m2": 0.5955, "perfect_crystal's_ballistic_conductance_per_fOhm_m2": 1.05, "percent_of_channels_reflected": 43.2, "program's_estimate_of_the_k_sum's_error_in_the_conductance_percent": 0.6}, "LAK": {"specific_resistance_fOhm_m2": 0.81, "conductance_per_fOhm_m2": 0.5653, "perfect_crystal's_ballistic_conductance_per_fOhm_m2": 1.04, "percent_of_channels_reflected": 45.8, "program's_estimate_of_the_k_sum's_error_in_the_conductance_percent": 0.7}}, "clean_boundary's_specific_resistance_fOhm_m2": {"r²SCAN": 0.739, "PBEsol": 0.709, "LAK": 0.79}, "added_resistance_fOhm_m2": {"r²SCAN": 0.017, "PBEsol": 0.016, "LAK": 0.019}, "added_as_percent_of_the_clean": {"r²SCAN": 2, "PBEsol": 2, "LAK": 2}, "agreement": "The change is within our margin of 3% in every method.", "in_r²SCAN": {"guest's_neighbours_within_1.25_times_its_shortest_bonds_A": {"Al": [2.42, 2.44, 2.49, 2.49, 2.78, 2.8, 3.03], "Ni": [2.58, 2.6, 2.62, 2.97]}, "widening_over_the_clean_boundary_A": 0.04, "grains'_slide_from_the_start_A": 0.0, "largest_change_in_a_distance_under_3.5_A_from_the_start_A": 0.02, "guest's_Bader_charge_e": -1.01}, "notes_on_the_results": {"doubts": ["In r²SCAN and PBEsol and LAK this cell or the clean one lacks the second, refined self-consistent run, so their difference is less sure."]}}, {"guests_per_nm2": 3.26, "guests'_spacing_along_their_rows_and_between_those_A": [5.0, 6.2], "doubts": ["Some of these results are doubtful; see the notes after them."], "results": {"r²SCAN": {"specific_resistance_fOhm_m2": 0.744, "conductance_per_fOhm_m2": 0.5884, "perfect_crystal's_ballistic_conductance_per_fOhm_m2": 1.05, "percent_of_channels_reflected": 43.8, "program's_estimate_of_the_k_sum's_error_in_the_conductance_percent": 0.6}, "PBEsol": {"specific_resistance_fOhm_m2": 0.713, "conductance_per_fOhm_m2": 0.6003, "perfect_crystal's_ballistic_conductance_per_fOhm_m2": 1.05, "percent_of_channels_reflected": 42.8, "program's_estimate_of_the_k_sum's_error_in_the_conductance_percent": 0.6}, "LAK": {"specific_resistance_fOhm_m2": 0.789, "conductance_per_fOhm_m2": 0.572, "perfect_crystal's_ballistic_conductance_per_fOhm_m2": 1.04, "percent_of_channels_reflected": 45.2, "program's_estimate_of_the_k_sum's_error_in_the_conductance_percent": 0.6}}, "clean_boundary's_specific_resistance_fOhm_m2": {"r²SCAN": 0.739, "PBEsol": 0.709, "LAK": 0.79}, "added_resistance_fOhm_m2": {"r²SCAN": 0.004, "PBEsol": 0.004, "LAK": -0.001}, "added_as_percent_of_the_clean": {"r²SCAN": 1, "PBEsol": 1, "LAK": 0}, "agreement": "The change is within our margin of 3% in every method.", "in_r²SCAN": {"guest's_neighbours_within_1.25_times_its_shortest_bonds_A": {"Al": [2.42, 2.44, 2.49, 2.49, 2.77, 2.82], "Ni": [2.58, 2.58, 2.59, 2.93]}, "widening_over_the_clean_boundary_A": 0.1, "grains'_slide_from_the_start_A": 0.03, "largest_change_in_a_distance_under_3.5_A_from_the_start_A": 0.1, "guest's_Bader_charge_e": -1.01}, "notes_on_the_results": {"doubts": ["In r²SCAN and PBEsol and LAK this cell or the clean one lacks the second, refined self-consistent run, so their difference is less sure."]}}], "the_boundary": {"about": "In r²SCAN, for the clean boundary in the periodic bicrystal. A bond joins unlike atoms within 3.1 Å. An atom is disturbed if its neighbours lie, as a root mean square, over a tenth of the shortest bond from their places in either grain.", "lattice_constants_A": [2.864, 2.864, 2.864], "energy_J_m2": 1.101, "excess_volume_A3_per_A2": 0.23, "repeat's_area_A2": 30.7, "the_boundary's_plane_is": "no mirror or glide plane", "disturbed_atoms_per_nm2": 52.1, "net_bonds_missing_per_nm2": 16.3, "shortest_distances_A": {"bicrystal": {"Al–Al": 2.64, "Al–Ni": 2.34, "Ni–Ni": 2.56}, "bulk": {"Al–Al": 2.86, "Al–Ni": 2.48, "Ni–Ni": 2.86}}}, "structure_at_3.26_guests_per_nm2": {"guest's_place_among_the_atoms_between_counted_from_0": 23, "repeat_in_the_plane_A": [[4.9602, 0.0, 0.0], [1.6534, 6.1864, 0.0]], "lower_crystal": {"fills_the_heights_below_A": 3.179, "vectors_A": [[-4.9602, 0.0, 0.0], [-1.6534, -6.1864, 0.0], [1.6534, 2.2094, 0.7654]], "atoms_A": [["Ni", 4.877, 4.329, 6.623], ["Al", 5.703, 4.771, 8.919]]}, "atoms_between_A": [["Al", 2.391, 1.683, 3.56], ["Ni", 4.874, 1.68, 3.563], ["Al", 4.042, 3.892, 4.327], ["Ni", 1.558, 3.89, 4.341], ["Al", 5.695, 6.102, 5.094], ["Ni", 3.21, 6.109, 5.082], ["Al", 0.733, 2.121, 5.874], ["Ni", 3.211, 2.128, 5.849], ["Ni", 4.872, 4.328, 6.624], ["Al", 2.393, 4.336, 6.626], ["Al", 2.366, 0.362, 7.359], ["Ni", 4.837, 0.344, 7.408], ["Al", 4.04, 2.56, 8.143], ["Ni", 1.568, 2.596, 8.201], ["Ni", 3.296, 4.759, 8.902], ["Al", 5.726, 4.791, 8.946], ["Ni", 3.121, 0.805, 9.63], ["Al", 0.69, 0.735, 9.65], ["Ni", 4.883, 3.02, 10.417], ["Al", 2.398, 3.156, 10.511], ["Al", 4.167, 5.183, 11.357], ["Ni", 1.589, 1.269, 11.764], ["Al", 4.048, 1.252, 11.776], ["Cu", 1.836, 5.328, 12.227], ["Al", 5.701, 3.227, 12.828], ["Ni", 3.274, 3.278, 12.848], ["Al", 2.529, 1.021, 13.927], ["Ni", 5.014, 1.06, 13.953], ["Ni", 5.025, 4.906, 14.527], ["Al", 2.551, 4.913, 14.571], ["Ni", 3.507, 2.755, 15.41], ["Al", 0.98, 2.744, 15.471], ["Ni", 1.722, 0.486, 16.121], ["Al", 4.208, 0.488, 16.145], ["Al", 4.259, 4.506, 16.907], ["Ni", 1.786, 4.498, 16.913], ["Al", 2.602, 2.28, 17.671], ["Ni", 5.067, 2.28, 17.693], ["Ni", 3.406, 0.074, 18.441], ["Al", 0.932, 0.074, 18.448], ["Ni", 3.413, 4.056, 19.212], ["Al", 5.896, 4.056, 19.208], ["Ni", 1.754, 1.849, 19.962], ["Al", 4.236, 1.84, 19.979], ["Al", 4.245, 5.82, 20.739], ["Ni", 1.766, 5.816, 20.751], ["Al", 2.595, 3.604, 21.504], ["Ni", 5.076, 3.605, 21.505], ["Al", 0.946, 1.397, 22.27], ["Ni", 3.429, 1.394, 22.276], ["Al", 5.902, 5.372, 23.038], ["Ni", 3.423, 5.372, 23.031]], "upper_crystal": {"fills_the_heights_above_A": 23.419, "vectors_A": [[4.9602, 0.0, 0.0], [1.6534, 6.1864, 0.0], [-1.6534, -2.2094, 0.7654]], "atoms_A": [["Ni", 5.078, 2.28, 17.679], ["Al", 4.252, 1.838, 19.975]]}}, "run_times": ["r²SCAN relaxation between two leads, in our DFT code (88 atoms): 15 s on one H200.", "r²SCAN relaxation of a bicrystal and its third vector, in our DFT code, 2 runs (204 atoms): 167 to 762 s each on 32 vCPUs (AMD EPYC 9755, Intel Xeon).", "r²SCAN relaxation between two leads, in our DFT code, 2 runs (88 to 264 atoms): 98 to 1,439 s each on 32 vCPUs (AMD EPYC, Intel Xeon).", "r²SCAN transmission in our DFT code (396 atoms): 357 s on one H100.", "PBEsol transmission in our DFT code (396 atoms): 239 s on one H100.", "LAK transmission in our DFT code (396 atoms): 805 s on one H100.", "r²SCAN transmission in our DFT code, 2 runs (132 atoms): 1,015 to 1,611 s each on 32 vCPUs (AMD EPYC 9755, Intel Xeon).", "PBEsol transmission in our DFT code, 2 runs (132 atoms): 466 to 556 s each on 32 vCPUs (AMD EPYC).", "LAK transmission in our DFT code, 2 runs (132 atoms): 2,015 to 3,815 s each on 32 vCPUs (AMD EPYC, AMD EPYC 9755).", "r²SCAN relaxation of a bicrystal and its third vector, in our DFT code, 2 runs (68 atoms): 216 to 240 s each on 16 vCPUs (Intel Xeon)."]}